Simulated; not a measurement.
{"formula": "SnGeS3", "space_group": "P2_1/c", "property": "a U for most anions' p and metals' d shells, and the gap", "method": {"name": "ACBN0, starting from the crystal as relaxed in r²SCAN+rVV10", "program": "Octopus 16.4; Quantum ESPRESSO 7.5", "run_in": "PBEsol+U by ACBN0", "as_run": ["Octopus calculated a U, less its J, for each shell below, from its own orbitals and occupations by ACBN0, self-consistently in PBEsol, without spin or spin–orbit coupling and with no atom moved."], "by_quantity": ["band gap: PBEsol with ACBN0's U's"], "in_general": "ACBN0 gives most anions' p shells and most metals' filled or filling d shells a U, from their Hartree–Fock energy, self-consistently in PBEsol without spin–orbit coupling. Its orbitals aren't orthogonalised, which can change gaps by 1 eV. A magnet starts from its ground state's order, and its orbitals' states aren't searched. On 67 crystals, four magnetic, our tests missed measured gaps by 0.5 eV on average, and by up to 2.4. Octopus calculates the U's and the bands, and Quantum ESPRESSO checks the gap with the same U's. Our own scripts read the gaps from them."}, "notes": ["Octopus calculated a U, less its J, for each shell below, from its own orbitals and occupations by ACBN0, self-consistently in PBEsol, without spin or spin–orbit coupling and with no atom moved.", "The band edges were sought on the k-mesh, and at the ground state's own edges and nearest valleys."], "structure": {"cell": {"a": 7.312, "b": 10.14, "c": 6.849, "beta": 105.2}, "sites": [["Sn", "4e", 0.1234, 0.0802, 0.2743], ["Ge", "4e", 0.3177, 0.7093, 0.4966], ["S", "4e", 0.0529, 0.6769, 0.9196], ["S", "4e", 0.2225, 0.5054, 0.415], ["S", "4e", 0.4907, 0.2159, 0.6873]], "relaxed_in": "r²SCAN+rVV10", "starting_structure": "a measured one from the Crystallography Open Database"}, "values": {"band_gap_by_ACBN0_in_eV": 1.52, "mean_U_of_the_most_electronegative_anion's_p_shell_by_ACBN0_in_eV": 4.1}, "notes_on_the_results": {"notes": ["Hubbard U: Ge 3d 20.74, Sn 4d 17.17, S1 3p 4.08, S2 3p 4.03 and S3 3p 4.26 eV. No other shell gets one. A state counts towards a U by its share on that shell, so the U is smaller, often by half, where the shell's band mixes with another.", "Band gap: those U's give 1.52 eV (Quantum ESPRESSO, which checks it, gives 1.54 eV). It is indirect, and the least direct one is 1.80 eV. In plain PBEsol, on the same structure, the gap is 1.33 eV."]}, "run_times": {"this_calculation": ["Octopus, PBEsol ACBN0 self-consistent DFT+U ground state with a second run without U (20 atoms, 2×2×2 k-mesh, 40×44×60 real-space grid): 70 min on 16 vCPUs (Intel Xeon)."]}}